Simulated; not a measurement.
{"material": "amorphous Sb₃₆Se₆₄", "family": "infrared chalcogenide glasses", "design": {"base": "Se", "second": "Sb", "second_percent": 36, "third": null, "third_percent": 0, "fourth": null, "fourth_percent": 0}, "nominal_atomic_percent": {"Sb": 36.0, "Se": 64.0}, "method": "One cell of this glass. A learned potential (a NEP) made a melt of about 100 atoms at 1400 K. The DFT code then cooled it on r²SCAN+rVV10's own forces, from 1200 to 300 K at 14 K/ps under 0.3 GPa, at Γ, with large-core PAW datasets, a cutoff of 300 eV, a smearing of 0.15 eV, steps of 10 fs and a loose convergence of the electrons. It then relaxed the atoms and the volume at 0 K, with its usual datasets. One cell's values scatter about the glass's. The load was chosen to bring six trial glasses near their measured densities when a learned potential cooled them. So fast a quench leaves more disorder than a real glass has, and the composition may really crystallise or unmix. The DFT code calculated the cells in r²SCAN+rVV10 at Γ, without spin. A cell counts as relaxed if no force is over 0.15 eV/Å. A learned potential proposes how the ions follow a strain or a field, and directions in which it slides are pinned. That can leave one cell's modulus a fifth too high. The moduli are Voigt's averages, an upper bound. Neighbours are counted within 0.4 Å of the sum of their covalent radii but not across four-membered rings, and their means are over the atoms. The mean bond length averages each kind of bond's median. The formation energy is from the elements' crystals, in the same build and at the same cutoff but on their own k-meshes, with no correction. The electrons' responses are plain r²SCAN's. ε∞ and the Born charges are by perturbation theory, on a shifted 2×2×2 mesh. The spectrum is the DFT code's, of independent electrons on a 2×2×2 mesh, with the empty bands raised by HSE06's shift. Tauc's line is fitted where α is 100,000 to 400,000 per cm. The index is at 1550 nm, from that spectrum alone. The index leaves out the defects' absorption, below the Tauc gap or under 0.25 eV in r²SCAN. From that cut up to the foot of the range of Tauc's fit, or to 0.2 eV above the cut if that is higher, ε₂ is capped by a curve of Tauc's form, (1 − cut/E)², which is scaled to meet the spectrum there, so that ε₂ falls to zero with no step. That shape is a choice. The cut, and the share of ε₂ that the cap keeps, are the whole glass's. A nearly gapless cell's index can be a fifth from the others'. In plain r²SCAN this cell's gap is 1.24 eV at Γ, but 1.08 eV on the spectrum's mesh, so a gap at Γ overstates its band gap.", "check_against_measurements": "None of these values has been checked against measurements.", "atoms_in_the_cell": {"Sb": 36, "Se": 64}, "density_g_per_cm3": 5.057, "youngs_modulus_gpa": null, "mean_coordination": 2.42, "mean_bond_length_angstrom": 2.6, "formation_energy_ev_per_atom": -0.152, "static_dielectric_constant": 22.689, "refractive_index": 3.143, "tauc_gap_ev": 1.416, "bulk_modulus_gpa": null, "shear_modulus_gpa": null, "electronic_dielectric_constant": 9.962, "hse06_gap_between_levels_at_gamma_ev": 1.607, "failures": [], "structure_relaxed_by_dft": {"cubic_cell_side_angstrom": 14.579, "positions_angstrom": {"Sb": [[1.216, 7.465, 13.786], [2.947, 11.431, 12.783], [12.584, 2.037, 11.449], [2.358, 13.369, 2.388], [2.127, 8.289, 9.43], [3.835, 1.316, 7.44], [2.433, 5.132, 4.728], [7.218, 11.218, 8.07], [4.045, 12.03, 5.744], [9.213, 5.478, 2.86], [1.492, 12.695, 9.319], [8.721, 6.028, 7.809], [5.614, 4.576, 14.19], [5.15, 5.373, 10.16], [9.664, 11.521, 0.049], [2.672, 9.227, 2.092], [2.992, 1.098, 14.099], [5.632, 13.421, 10.692], [8.835, 0.564, 8.319], [12.023, 7.312, 0.973], [10.674, 8.852, 12.098], [13.845, 10.755, 2.772], [12.489, 7.71, 9.043], [13.389, 12.085, 12.072], [10.368, 0.631, 13.894], [7.467, 13.974, 4.242], [5.947, 7.337, 4.147], [14.12, 3.938, 8.463], [11.477, 13.772, 2.626], [11.637, 2.903, 4.484], [10.129, 10.14, 5.827], [14.42, 3.926, 14.564], [6.58, 1.323, 1.433], [13.605, 7.727, 5.516], [7.67, 2.072, 11.772], [7.865, 9.788, 2.559]], "Se": [[8.038, 12.427, 10.149], [6.635, 5.361, 2.622], [3.634, 8.705, 14.293], [7.757, 10.798, 4.968], [4.376, 2.862, 1.255], [7.848, 3.273, 0.18], [9.531, 6.632, 0.538], [4.113, 13.482, 0.429], [2.519, 13.802, 11.46], [4.521, 11.469, 3.288], [7.154, 6.505, 11.387], [4.81, 10.321, 8.883], [6.751, 1.662, 9.377], [8.022, 1.853, 3.528], [1.102, 0.89, 1.188], [9.303, 9.521, 8.228], [4.941, 3.355, 11.962], [10.212, 14.192, 5.01], [1.311, 6.787, 6.314], [13.649, 13.46, 9.881], [7.441, 12.071, 1.227], [6.417, 0.019, 12.889], [8.759, 5.107, 10.363], [7.843, 3.963, 6.516], [13.629, 1.692, 5.596], [1.635, 3.224, 9.963], [3.599, 7.162, 11.266], [9.796, 2.802, 7.258], [2.18, 5.118, 14.292], [12.688, 14.011, 13.827], [6.363, 7.211, 7.848], [10.409, 10.141, 2.2], [2.873, 3.682, 7.867], [3.574, 6.632, 2.888], [1.232, 10.052, 11.162], [8.889, 7.432, 4.522], [1.56, 0.017, 7.361], [4.047, 2.131, 4.967], [8.515, 9.693, 13.236], [4.678, 0.158, 3.819], [12.091, 6.136, 6.998], [12.418, 9.366, 13.933], [13.564, 9.475, 7.481], [11.408, 11.006, 10.81], [12.886, 1.67, 7.828], [5.319, 11.074, 11.858], [9.811, 0.34, 11.401], [6.88, 14.394, 6.728], [0.409, 7.847, 1.731], [0.119, 6.725, 10.074], [0.411, 2.585, 12.4], [10.834, 12.611, 6.63], [13.155, 6.001, 13.536], [12.081, 1.669, 2.215], [13.046, 5.01, 3.561], [11.293, 3.023, 13.462], [5.299, 5.863, 6.226], [0.577, 4.035, 3.225], [4.235, 9.626, 6.625], [1.404, 12.18, 5.798], [13.635, 13.14, 3.831], [0.941, 10.034, 4.652], [12.27, 4.329, 10.247], [1.035, 11.423, 0.982]]}}, "notes_on_the_results": {"why_null": "Values of youngs_modulus_gpa, bulk_modulus_gpa and shear_modulus_gpa that aren't known to be sound are left out."}, "run_times": ["melt and quench on a learned NEP in LAMMPS, and an anneal on PET-MAD-S 1.6, of which only 4 hot melts are used here, 6 runs (100 atoms): 905 to 1,521 s each on 4 vCPUs (AMD EPYC).", "r²SCAN+rVV10 dynamics in the DFT code, for one of a quench's four stages, 16 runs (100 atoms): 179 to 286 s each on one H100.", "r²SCAN+rVV10 relaxation, 4 runs (100 atoms): 198 to 259 s each on 8 vCPUs (Intel Xeon).", "r²SCAN optical spectrum and HSE06 levels in the DFT code, 4 runs (100 atoms): 306 to 359 s each on 16 vCPUs (Intel Xeon).", "r²SCAN+rVV10 elastic constants in the DFT code, with the ions' moves proposed by the learned potential PET-MAD-S 1.6, 4 runs (100 atoms): 177 to 459 s each on 16 vCPUs (AMD EPYC, Intel Xeon).", "r²SCAN response to a field in the DFT code, 4 runs (100 atoms): 21 to 33 s each on one H100.", "r²SCAN+rVV10 force constants in the DFT code, along moves proposed by the learned potential PET-MAD-S 1.6, 4 runs (100 atoms): 114 to 183 s each on 16 vCPUs (AMD EPYC)."]}